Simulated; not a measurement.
{"formula": "BaInCrF6", "space_group": "P3m1", "property": "refractive index and optical absorption", "method": {"name": "r²SCAN+U by independent particles, moved to HSE06's gap, without excitons, local fields, phonons or spin–orbit coupling", "program": "dft", "known_error": "We have no test on magnets, and in our tests on 54 other crystals with direct gaps over 1.2 eV, it missed the refractive index measured below the gap by 3% on average."}, "notes": ["In a magnet one shift for all transitions is crude, and those within an ion's own shell, which colour many such crystals, are missing.", "Spin–orbit coupling, which is left out, may change the gap and this spectrum.", "The onsets share the error of HSE06's gap. In our tests on 44 magnetic insulators of 3d metals, HSE06 missed the measured gap, mostly an edge of absorption, by 0.7 eV on average, and was usually too wide.", "The remaining notes are on the crystal's structure and ground state.", "In our tests on five chlorides and bromides, the gap in r²SCAN with a U was up to 1.5 eV too narrow. We have tested no fluoride, whose gap may be several eV too narrow.", "r²SCAN+U can choose the wrong magnetic order, or give one to a crystal that really has none."], "caution": "The crystal's structure or ground state is in some doubt; see the notes after the results.", "values": {"refractive_index_at_long_wavelengths": 1.75, "electronic_permittivity": 3.07, "refractive_index_at_589_nm": 1.79, "refractive_index_at_589_nm_by_polarisation": {"across c": 1.8, "along c": 1.78}, "birefringence_at_long_wavelengths": 0.024, "birefringence_at_589_nm": 0.022, "abbe_number": 28, "onset_of_direct_absorption_at_1_per_μm_eV": 4.1, "onset_above_band_gap_eV": 0.08, "onset_of_direct_absorption_at_10_per_μm_eV": 5.23, "direct_absorption_at_589_nm_per_μm": 0, "efficiency_of_an_ideal_solar_cell_0.5_μm_thick_by_direct_absorption_percent": 0.0}, "structure": {"cell": {"a": 5.759, "c": 4.664}, "sites": [["Ba", "1a", 0, 0, 0], ["In", "1b", "1/3", "2/3", 0.4642], ["Cr", "1c", "2/3", "1/3", 0.6825], ["F", "3d", 0.5083, 0.4917, 0.9132], ["F", "3d", 0.8323, 0.1677, 0.4713]], "relaxed_in": "r²SCAN+U (U = 1 eV on Cr)", "starting_structure": "a calculated one from the Alexandria database"}, "ground_state": {"method": "r²SCAN+U", "program": "dft", "energy_above_hull_meV_per_atom": 44, "magnetic_order": "ferromagnetic", "kind_of_order_is_decided_in_this_method": false}, "notes_on_the_results": {"notes": ["Every transition is moved up by 0.99 eV, which makes the least direct gap 4.10 eV, as in HSE06. The band gap in HSE06 is 4.01 eV, and without phonons nothing is absorbed between the two.", "The transition across r²SCAN+U's least direct gap, at H, is weak: its Kane energy 2|p|²/m is 0.37 eV, as a mean over polarisations (0.00 across c and 1.1 along c). The first transition at that point whose mean Kane energy is 1 eV or more lies 1.24 eV higher.", "The polarisations' onsets lie close together: their spread, from where one reaches 1 per μm to where all do, is 0.04 eV.", "Up to 11 eV, the mean ε₂, smoothed, has 5 peaks, of which the lowest in energy and the most prominent are 0.68 at 4.3 eV, 4.4 at 6.2 eV, 2.1 at 8.1 eV and 4.2 at 9.4 eV.", "The remaining notes are on the crystal's structure and ground state.", "The magnetic order is undecided, since the lowest states are too close to rank with confidence.", "The gap depends on the order: in r²SCAN+U and on the same k-points, another state, with opposed spins and no net moment, has a gap that is 0.14 eV wider."]}, "run_times": {"this_property": ["HSE06 single point (9 atoms, 48 k-points, spin-polarised): 15 s on 16 vCPUs (AMD EPYC).", "r²SCAN+U single point with independent-particle optics, 2 runs (9 atoms, 384 k-points, spin-polarised): 75 s (1 k-point for the optics, 26 empty bands) and 18 min (39 empty bands) on 4 vCPUs (AMD EPYC).", "Together these used 81 vCPU-minutes."]}}